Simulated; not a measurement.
{"formula": "SrPdSn3", "space_group": "I4mm", "property": "electron–phonon coupling and superconductivity", "method": {"name": "Harmonic phonons and their coupling to the electrons by linear response in PBEsol, with spin–orbit coupling, and then the isotropic Eliashberg equations, with an assumed μ* of 0.13, the conventional value (arXiv:cond-mat/9604124), which we take at the phonons' root mean square energy", "program": "dft", "known_error": "In our tests on 11 heavy superconductors it gave 0.4 to 3.4 times the measured transition temperatures, and typically 0.8 times."}, "notes": ["The mesh of phonons stands for a supercell 11 Å wide. The electrons' smearing of 0.4 eV, with which the phonons were calculated, can hide a weak charge-density wave. For the sums over the Fermi surface, the phonons and their coupling were interpolated onto a much denser mesh.", "A transition temperature of zero means that none was found down to 0.1 K.", "Our own script gets the gap at 0 K, which is Δ and not 2Δ, from the isotropic transition by Mitrović's fit, the coherence length from that gap, and the penetration depth from λ and the plasma energy, as means over directions for a crystal without defects.", "It's in PBEsol since the DFT code's linear response in r²SCAN doesn't take spin–orbit coupling."], "caution": "Some of these results are doubtful; see the notes after them.", "structure": {"cell": {"a": 4.831, "c": 11.286}, "sites": [["Sr", "2a", 0, 0, 0], ["Pd", "2a", 0, 0, 0.3535], ["Sn", "2a", 0, 0, 0.585], ["Sn", "4b", 0, 0.5, 0.2498]], "relaxed_in": "r²SCAN", "starting_structure": "a measured one from the Crystallography Open Database"}, "values": {"electron_phonon_coupling_lambda": 0.4, "lambda_by_the_element_that_moves": {"Sr": 0.08, "Pd": 0.07, "Sn": 0.25}, "three_lowest_branches_share_of_lambda_percent": 37, "most_strongly_coupled_share_of_the_zone_that_gives_half_of_lambda_percent": 39, "superconducting_temperature_K": 0.16, "superconducting_temperature_at_other_mu_star_K": {"0.10": 0.38, "0.16": 0}, "superconducting_temperature_anisotropic_K": 0.17, "superconducting_temperature_by_mcmillans_formula_K": 0.19, "superconducting_temperature_by_allen_and_dynes_formula_K": 0.19, "superconducting_gap_meV": 0.024, "london_penetration_depth_nm": 53, "coherence_length_nm": 4600, "sommerfeld_coefficient_with_phonon_enhancement_mJ_per_K2_per_mol_of_formula_units": 5.6, "states_of_both_spins_at_fermi_level_per_eV_per_atom": 0.34, "plasma_energy_eV": 4.4, "root_mean_square_fermi_speed_1e6_m_per_s": 0.75, "coupling_weighted_logarithmic_mean_phonon_energy_meV": 9.2, "coupling_weighted_root_mean_square_phonon_energy_meV": 12, "lambda_times_mean_square_phonon_energy_meV2": 55, "phonon_energy_below_which_half_of_lambda_lies_meV": 9.4, "highest_phonon_energy_meV": 25}, "ground_state": {"method": "r²SCAN", "program": "dft", "energy_above_hull_meV_per_atom": 0, "magnetic_order": "none"}, "notes_on_the_results": {"notes": ["The values aren't for the structure given, but for the one to which it relaxes again in PBEsol without spin–orbit coupling, where its volume is 2.4% smaller.", "The anisotropic transition temperature is from equations that let the gap vary over the Fermi surface, and follow the density of states away from the Fermi level. At a quarter of that temperature, the middle 90% of the states at the Fermi level have gaps of 0.021 to 0.028 meV, a spread of 28% of their mean. With a transition under 1 K, that spread is unsure, and isn't among the values.", "With an eighth of the points on the mesh for the Fermi surface, λ comes out 6% lower, and the transition 0.2 K lower. That is usually mostly the coarser mesh's own error, and no error bar. The full mesh's density of states is within 3% of the converged one. The phonons' own mesh wasn't refined. The phonons were calculated directly at none of the wavevectors that would double the primitive cell, so an instability there could be missed."]}, "run_times": {"this_property": ["PBEsol single point, 2 runs (5 atoms): 7 s (75 k-points) and 16 s (864 k-points) on 4 vCPUs (AMD EPYC).", "PBEsol relaxation (5 atoms, 288 k-points, 5 steps): 16 s on 4 vCPUs (AMD EPYC).", "PBEsol+SOC DFPT electron–phonon coupling with its ground state, Boltzmann resistivity and Eliashberg equations (5 atoms, 243 k-points, 9-point q-mesh, 4,608-point fine k- and q-mesh): 53 min on 60 vCPUs (Intel Xeon).", "Together these used 53 vCPU-hours."]}}